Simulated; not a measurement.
{"property": "hyperfine couplings of a paramagnetic defect, as ESR and ENDOR would see them", "host": "β-Ga₂O₃", "formula": "Ga2O3", "defect": "Be on a site of Ga next to Sn on a site of Ga", "symbol": "Be_Ga–Sn_Ga", "charge": 1, "spin_S": "1/2", "lies_on": "site 1 of Ga's 2 kinds (4 O at a mean 1.84 Å in the crystal) and site 2 of Ga's 2 kinds (6 O at a mean 2.00 Å in the crystal)", "method": "Every coupling is calculated by DFT, and not measured, in the plane-wave PAW program VASP 6.6.1 (a patched build), with the tensors as in Szász, Hornos, Marsman and Gali (Phys. Rev. B 88, 075202). Each is under its method's name: the screened hybrid HSE06; DD-PBE0, an unscreened hybrid with a share of 1/ε∞ = 0.265 of exact exchange (with ε∞ from r²SCAN in our DFT code); the meta-GGA r²SCAN; or the GGA PBEsol. With less exact exchange a trapped carrier tends to spread further. The cell has 170 sites, on r²SCAN's lattice from our DFT code, with the Γ point alone, a cutoff of 405 eV and the PAW files Be_sv, Ga_d_GW, O and Sn_d_GW. The starting structure and the spin came from an earlier search over sites, shapes and spins, in r²SCAN and HSE06 in our DFT code. HSE06 relaxed it at that spin, aiming at forces under 0.05 eV/Å. Each method was then made self-consistent at that one structure and spin, from HSE06's orbitals. The contact term includes VASP's perturbative term for the core's polarisation at O, which VASP finds with a GGA's potential in every method. It leaves out the frozen core's polarisation at Ga and Sn. The calculation is scalar-relativistic, with no spin–orbit coupling, and so has no g shift and no orbital term. It has no vibrations either. Nuclear spins, moments and abundances are from EasySpin's table, after Stone (IAEA INDC(NDS)-0658 and 0650).", "lab_check": "For nuclei other than transition-metal guests' own, the method passed its check against 73 measured couplings of 45 centres: HSE06's median error in a coupling's size was 7%, with 65 within 30%. DD-PBE0's was 7%, r²SCAN's 10% and PBEsol's 19%. HSE06's median error in 16 measured quadrupole couplings' sizes was 8%, and 58 of 71 centres had the point group of their source's model. Signs weren't checked, and many of the measured values were read from abstracts or from others' tables. Another 8 measured centres have no finished calculation.", "known_error": "In tests in HSE06 on a few centres, the largest coupling of the atom with the most spin changed by up to 7% in a cell twice as large (5 centres, in SiC, AlN, Si₃N₄ and HfO₂), by up to 3% with a higher cutoff and finer grids (9 centres), and by under 1% when relaxed further (10). In the first two of those tests, weaker couplings changed by up to 11% and 6%. All of those were at the Γ point. For five more centres in smaller cells of InGaZnO₄, In₂O₃ and ZnO, three of them at a mean-value point, the higher cutoff and finer grids changed none by over 4%. In narrower gaps the spin reaches further, and the errors are larger: for Se⁺ in Si, in PBEsol, 512 sites on a mesh changed the nearest Si's coupling by about 20%, and a weaker one by over a factor of two. Each PAW file was tested on a few small radicals or free ions, against all-electron X2C in PySCF in the same functional, with the coupling's operator by our own code. Each isotope below has VASP's error in a for the worst test with s-like spin, and for the worst with pure p or d spin, whose a comes from polarisation alone, where there was such a test. Those errors are percentages of the all-electron HSE06 value, and a positive one lies on the side away from zero. With p or d spin, much of r²SCAN's and PBEsol's difference from HSE06 in a is this error in the core's treatment, so b and the atoms' spins compare the functionals more fairly. The field gradients weren't tested in that way. Quadrupole couplings of B, Zn, Ga, Ge and In may be somewhat off. Searching 61 defects again, with three times the random moves, found a lower state at 7 of their 183 stable charges (4%).", "definitions": "Couplings are for H = S·A·I, with the state's whole spin S, and include the sign of the isotope's magnetic moment. The isotropic part a is the contact term. The axial part b is half of the dipolar principal value of largest size, so an axial tensor has a + 2b along its axis and a − b across it. At g = 2, 28.0 MHz splits a line by 1 mT. Vzz is the electric field gradient's principal value of largest size, and η is |Vxx − Vyy|/|Vzz|. In the methods other than HSE06, b and Vzz are from the principal values whose axes lie nearest to HSE06's. An atom's spin is the net spin, in electrons, of all the space that is nearer to it than to any other atom, so a vacancy's is shared among its neighbours. The parts by angular momentum are those within its PAW sphere, which misses much of a diffuse orbital and can take in some of a neighbour's. Places are in Å from the defect's middle. They and the axes are in the Cartesian frame of the primitive cell below. A small v is a vacancy.", "notes": ["The quadrupole coupling of Be may be somewhat too large, through its PAW file.", "In r²SCAN the a of Be is a little rough. "], "structure_in_HSE06": {"in_words": "One Be lies 0.30 Å from a 4-fold site of Ga, with 4 O at 1.59 to 1.95 Å. One Sn lies on a 6-fold site of Ga, with 6 O at 2.02 to 2.09 Å. Those two atoms are 3.31 Å apart.", "atoms_as_element_x_y_z_spin": ["Be 1.65 0.00 -0.17 -0.01", "Sn -1.65 0.00 0.17 0.00", "O 2.46 -1.36 -0.15 0.02", "O 2.47 1.36 -0.15 0.02", "O 0.31 0.00 0.82 0.00", "O 1.16 0.00 -2.06 0.92", "O -1.35 -1.58 -1.05 0.01", "O -1.35 1.58 -1.05 0.01", "O -3.65 0.00 -0.19 0.00", "O -1.86 1.53 1.59 0.00", "O -1.86 -1.53 1.59 0.00"]}, "spin_on_all_atoms_by_element": {"HSE06": {"Be": -0.01, "Ga": -0.01, "O": 1.02, "Sn": 0.0}, "DD-PBE0": {"Be": -0.01, "Ga": -0.01, "O": 1.02, "Sn": 0.0}, "r²SCAN": {"Be": -0.01, "Ga": -0.02, "O": 1.03, "Sn": 0.0}, "PBEsol": {"Be": -0.01, "Ga": -0.01, "O": 1.02, "Sn": 0.0}}, "isotopes": {"⁹Be": {"I": "3/2", "γ/2π_MHz/T": -5.983, "Q_barn": 0.0529, "natural_abundance_percent": 100.0, "tests_on_radicals": {"with s-like spin": {"all_electron_a_in_HSE06_MHz": -180, "VASP's_error_percent": {"HSE06": 0, "r²SCAN": -8, "PBEsol": 1}}, "VASP's_error_in_b_in_HSE06_percent": -4}}, "¹¹⁹Sn": {"I": "1/2", "γ/2π_MHz/T": -15.966, "natural_abundance_percent": 8.59, "tests_on_radicals": {"with s-like spin": {"all_electron_a_in_HSE06_MHz": -4108, "VASP's_error_percent": {"HSE06": -2, "r²SCAN": -3, "PBEsol": 4}}, "with pure p spin": {"all_electron_a_in_HSE06_MHz": -1134, "VASP's_error_percent": {"HSE06": -9, "r²SCAN": -22, "PBEsol": 8}}, "VASP's_error_in_b_in_HSE06_percent": 0}}, "¹⁷O": {"I": "5/2", "γ/2π_MHz/T": -5.774, "Q_barn": -0.0256, "natural_abundance_percent": 0.038, "tests_on_radicals": {"with s-like spin": {"all_electron_a_in_HSE06_MHz": -275, "VASP's_error_percent": {"HSE06": 3, "r²SCAN": 15, "PBEsol": 6}}, "with pure p spin": {"all_electron_a_in_HSE06_MHz": -58.8, "VASP's_error_percent": {"HSE06": 5, "r²SCAN": 69, "PBEsol": 19}}, "VASP's_error_in_b_in_HSE06_percent": 2}}, "⁶⁹Ga": {"I": "3/2", "γ/2π_MHz/T": 10.248, "Q_barn": 0.171, "natural_abundance_percent": 60.108, "tests_on_radicals": {"with s-like spin": {"all_electron_a_in_HSE06_MHz": 1783, "VASP's_error_percent": {"HSE06": -1, "r²SCAN": -3, "PBEsol": 0}}, "with pure p spin": {"all_electron_a_in_HSE06_MHz": -310, "VASP's_error_percent": {"HSE06": 22, "r²SCAN": 31, "PBEsol": 5}}, "VASP's_error_in_b_in_HSE06_percent": -2}}}, "about_the_shells": "No symmetry was imposed on the runs. The approximate point group has those of the crystal's operations that keep the nearby atoms within 0.07 Å (0.2 Å in a flexible network, if its bonds match), and the main spins and their couplings within 15%, in HSE06 or on a mesh if one was run. Spins and tensors are averaged over it, since the supercell and its k-point often have less symmetry than the defect. Where they split like nuclei by more than that, the group found is too low. A shell is the nuclei of one element that lie about as far from the defect's middle and whose principal values match within about 5% of the largest, by symmetry or by chance. Its values are their mean, and its place, neighbours and axis are those of one of them. Only the defect's own atoms, those with the most spin and the most strongly coupled are given, and none that lies nearly as close to the defect's image in the next cell. The values are for one frozen structure, whose spin can be gathered on fewer atoms than ESR finds. A real centre that hops or tunnels between like distortions shows their average, and one on another of the host's sites may differ.", "approximate_point_group": "Cs", "shells": [{"nucleus": "⁹Be", "count": 1, "role": "the defect's own", "place_Å": "1.65 0.00 -0.17", "from_the_nearest_atom_with_the_most_spin_Å": 1.95, "neighbours": "3 O at 1.59 to 1.67 Å", "spin_on_each_atom": {"HSE06": -0.006, "DD-PBE0": -0.006, "r²SCAN": -0.008, "PBEsol": -0.007}, "spin_in_its_sphere_in_HSE06": {"s": -0.002, "p": -0.004}, "isotropic_a_MHz": {"HSE06": 2.33, "DD-PBE0": 2.29, "r²SCAN": 2.87, "PBEsol": 2.4}, "axial_b_MHz": {"HSE06": -1.07, "DD-PBE0": -1.08, "r²SCAN": -0.92, "PBEsol": -0.66}, "principal_values_in_HSE06_MHz": [3.41, 3.39, 0.19], "axis_of_b_in_HSE06": "0.19 0.00 0.98", "quadrupole_coupling_eQVzz/h_MHz": {"HSE06": 1.24, "DD-PBE0": 1.24, "r²SCAN": 1.13, "PBEsol": 1.03}, "η_in_HSE06": 0.44}, {"nucleus": "¹¹⁹Sn", "count": 1, "role": "the defect's own", "place_Å": "-1.65 0.00 0.17", "from_the_nearest_atom_with_the_most_spin_Å": 3.58, "neighbours": "6 O at 2.02 to 2.09 Å", "spin_on_each_atom": {"HSE06": 0.0, "DD-PBE0": 0.0, "r²SCAN": 0.0, "PBEsol": 0.0}, "isotropic_a_MHz": {"HSE06": 0.35, "DD-PBE0": 0.41, "r²SCAN": 0.29, "PBEsol": 4.35}, "axial_b_MHz": {"HSE06": -0.58, "DD-PBE0": -0.59, "r²SCAN": -0.64, "PBEsol": -0.58}, "principal_values_in_HSE06_MHz": [1.05, -0.82, 0.82], "axis_of_b_in_HSE06": "0.82 0.00 -0.57"}, {"nucleus": "¹⁷O", "count": 1, "role": "the one with the most spin in HSE06", "place_Å": "1.16 0.00 -2.06", "neighbours": "1 Be at 1.95 Å and 2 Ga at 2.10 Å", "spin_on_each_atom": {"HSE06": 0.917, "DD-PBE0": 0.923, "r²SCAN": 0.842, "PBEsol": 0.665}, "spin_in_its_sphere_in_HSE06": {"s": 0.013, "p": 0.723}, "isotropic_a_MHz": {"HSE06": -51.2, "DD-PBE0": -52.6, "r²SCAN": -102, "PBEsol": -26.7}, "core's_part_of_a_in_HSE06_MHz": 115, "axial_b_MHz": {"HSE06": -133, "DD-PBE0": -134, "r²SCAN": -124, "PBEsol": -95.8}, "principal_values_in_HSE06_MHz": [-317, 82.3, 81.5], "axis_of_b_in_HSE06": "1.00 0.00 0.07", "quadrupole_coupling_eQVzz/h_MHz": {"HSE06": -14.3, "DD-PBE0": -14.4, "r²SCAN": -12.8, "PBEsol": -8.74}, "η_in_HSE06": 0.05}, {"nucleus": "⁶⁹Ga", "count": 2, "place_Å": "1.44 -1.57 -3.42", "from_the_nearest_atom_with_the_most_spin_Å": 2.1, "neighbours": "6 O at 1.92 to 2.10 Å", "spin_on_each_atom": {"HSE06": -0.006, "DD-PBE0": -0.006, "r²SCAN": -0.007, "PBEsol": -0.006}, "spin_in_its_sphere_in_HSE06": {"s": -0.003, "p": -0.006, "d": -0.001}, "isotropic_a_MHz": {"HSE06": -48.1, "DD-PBE0": -47.6, "r²SCAN": -48.9, "PBEsol": -52.2}, "axial_b_MHz": {"HSE06": -0.84, "DD-PBE0": -0.85, "r²SCAN": -1.14, "PBEsol": -0.89}, "principal_values_in_HSE06_MHz": [-49.8, -47.4, -47.1], "axis_of_b_in_HSE06": "-0.22 0.72 0.66", "quadrupole_coupling_eQVzz/h_MHz": {"HSE06": 20.7, "DD-PBE0": 20.9, "r²SCAN": 18.9, "PBEsol": 16.3}, "η_in_HSE06": 0.13}, {"nucleus": "¹⁷O", "count": 2, "place_Å": "2.46 -1.36 -0.15", "from_the_nearest_atom_with_the_most_spin_Å": 2.68, "neighbours": "1 Be at 1.59 Å and 2 Ga at 1.83 to 1.94 Å", "spin_on_each_atom": {"HSE06": 0.022, "DD-PBE0": 0.021, "r²SCAN": 0.044, "PBEsol": 0.082}, "spin_in_its_sphere_in_HSE06": {"s": 0.001, "p": 0.021}, "isotropic_a_MHz": {"HSE06": -3.15, "DD-PBE0": -3.16, "r²SCAN": -5.81, "PBEsol": -4.25}, "core's_part_of_a_in_HSE06_MHz": 3.37, "axial_b_MHz": {"HSE06": -4.31, "DD-PBE0": -4.06, "r²SCAN": -7.57, "PBEsol": -12.8}, "principal_values_in_HSE06_MHz": [-11.8, 1.24, 1.08], "axis_of_b_in_HSE06": "0.15 -0.42 0.89", "quadrupole_coupling_eQVzz/h_MHz": {"HSE06": 5.53, "DD-PBE0": 5.54, "r²SCAN": 5.01, "PBEsol": 4.34}, "η_in_HSE06": 0.44}, {"nucleus": "⁶⁹Ga", "count": 2, "place_Å": "1.54 -2.92 -0.44", "from_the_nearest_atom_with_the_most_spin_Å": 3.36, "neighbours": "4 O at 1.83 to 1.88 Å", "spin_on_each_atom": {"HSE06": 0.0, "DD-PBE0": 0.0, "r²SCAN": 0.0, "PBEsol": 0.0}, "isotropic_a_MHz": {"HSE06": -3.13, "DD-PBE0": -2.95, "r²SCAN": -7.11, "PBEsol": -11.1}, "axial_b_MHz": {"HSE06": 0.42, "DD-PBE0": 0.43, "r²SCAN": 0.39, "PBEsol": 0.28}, "principal_values_in_HSE06_MHz": [-3.63, -3.48, -2.29], "axis_of_b_in_HSE06": "-0.16 0.83 -0.54", "quadrupole_coupling_eQVzz/h_MHz": {"HSE06": 21.2, "DD-PBE0": 21.3, "r²SCAN": 20.6, "PBEsol": 20.3}, "η_in_HSE06": 0.25}, {"nucleus": "⁶⁹Ga", "count": 2, "place_Å": "4.37 -1.49 0.16", "from_the_nearest_atom_with_the_most_spin_Å": 4.18, "neighbours": "6 O at 1.94 to 2.09 Å", "spin_on_each_atom": {"HSE06": 0.0, "DD-PBE0": 0.0, "r²SCAN": 0.0, "PBEsol": 0.0}, "isotropic_a_MHz": {"HSE06": -3.27, "DD-PBE0": -3.09, "r²SCAN": -6.16, "PBEsol": -9.04}, "axial_b_MHz": {"HSE06": 0.22, "DD-PBE0": 0.22, "r²SCAN": 0.2, "PBEsol": 0.21}, "principal_values_in_HSE06_MHz": [-3.57, -3.41, -2.82], "axis_of_b_in_HSE06": "0.79 -0.35 0.50", "quadrupole_coupling_eQVzz/h_MHz": {"HSE06": 9.81, "DD-PBE0": 9.87, "r²SCAN": 9.38, "PBEsol": 9.29}, "η_in_HSE06": 0.35}, {"nucleus": "⁶⁹Ga", "count": 1, "place_Å": "2.91 0.01 -6.08", "from_the_nearest_atom_with_the_most_spin_Å": 4.39, "neighbours": "4 O at 1.83 to 1.88 Å", "spin_on_each_atom": {"HSE06": 0.0, "DD-PBE0": 0.0, "r²SCAN": 0.0, "PBEsol": 0.0}, "isotropic_a_MHz": {"HSE06": -2.49, "DD-PBE0": -2.44, "r²SCAN": -3.27, "PBEsol": -3.71}, "axial_b_MHz": {"HSE06": 0.2, "DD-PBE0": 0.2, "r²SCAN": 0.2, "PBEsol": 0.18}, "principal_values_in_HSE06_MHz": [-2.8, -2.57, -2.09], "axis_of_b_in_HSE06": "-0.03 0.00 1.00", "quadrupole_coupling_eQVzz/h_MHz": {"HSE06": 17.9, "DD-PBE0": 17.9, "r²SCAN": 17.3, "PBEsol": 17.0}, "η_in_HSE06": 0.45}], "agreement_between_methods": {"about": "Each is against HSE06. The overlap is 1 − Σ|s − s′|/Σ(|s| + |s′|) over all atoms, and is 1 where their spins are the same. The counts and the mean are over the shells above that have a principal value of 5 MHz or more in HSE06, and the mean is of the changes' sizes, in the principal value whose axis lies nearest to that of HSE06's largest. DD-PBE0 has nearly HSE06's share of exact exchange in this host, so their agreement is little test.", "DD-PBE0": {"overlap_of_the_atoms'_spins": 0.99, "shells_with_the_same_sign_of_a": "3 of 3", "same_strongest_shell": true, "mean_change_in_the_largest_principal_value_percent": 2}, "r²SCAN": {"overlap_of_the_atoms'_spins": 0.92, "shells_with_the_same_sign_of_a": "3 of 3", "same_strongest_shell": true, "mean_change_in_the_largest_principal_value_percent": 30}, "PBEsol": {"overlap_of_the_atoms'_spins": 0.76, "shells_with_the_same_sign_of_a": "3 of 3", "same_strongest_shell": true, "mean_change_in_the_largest_principal_value_percent": 65}}, "host_crystal": {"space_group": "C2/m", "primitive_cell_Å": ["0.0000 3.0398 0.0000", "-1.3888 0.0000 5.6410", "6.1283 -1.5199 0.0022"], "supercell_matrix": [[-2, -2, -1], [-4, 1, 0], [1, -1, -2]], "nearest_image_Å": 12.6}, "run_times": ["a rough start in PBEsol or PBEsol+U, an HSE06 relaxation, and the couplings in HSE06 and then in the three other methods, in VASP (170 atoms): 16,880 s on 32 vCPUs (AMD EPYC)."]}